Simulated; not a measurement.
{"formula": "HfNiPdGa", "space_group": "F-43m", "property": "relaxed structure and formation energy", "method": {"name": "r²SCAN", "program": "dft", "known_error": "On alloys and other crystals with few anions or none in our tests, it missed measured formation enthalpies by 0.05 eV per atom and volumes by 1.5% on average. Its competing phases and elements may have used any of our builds. Put on one zero, their energies agreed within 0.13 meV per atom in nine of ten, but about one magnetic run in fifty ended in another state."}, "notes": ["A learned potential took the relaxation's first steps, and DFT finished it. No distortion of lower symmetry was looked for, except any that an order of spins or orbitals brings, so the crystal may be unstable against one.", "The values with spin–orbit coupling rest on a further run, with no atom moved. All the others leave it out.", "The hull is built from a list of measured and predicted phases of these elements, in the same method. Most of those were relaxed by a learned potential and then loosely by DFT, which in a few left the potential's cell as it was.", "In our tests the cohesive energies of 22 transition metals missed by 0.4 eV per atom on average, and a compound carries its elements' errors in proportion.", "The states at the Fermi level are averaged over about 0.1 eV.", "Our list of phases has no other structure of this formula, so none was compared."], "structure": {"cell": {"a": 6.218}, "sites": [["Hf", "4a", 0, 0, 0], ["Ni", "4c", 0.25, 0.25, 0.25], ["Pd", "4d", 0.75, 0.75, 0.75], ["Ga", "4b", 0.5, 0.5, 0.5]], "relaxed_in": "r²SCAN", "before_relaxation": {"source": "a calculated one from the Open Quantum Materials Database", "space_group": "F-43m", "cell": {"a": 6.274}, "sites": [["Hf", "4a", 0, 0, 0], ["Ni", "4c", 0.25, 0.25, 0.25], ["Pd", "4d", 0.75, 0.75, 0.75], ["Ga", "4b", 0.5, 0.5, 0.5]]}}, "values": {"formation_energy_eV_per_atom": -0.607, "energy_above_hull_meV_per_atom": 100, "cohesive_energy_eV_per_atom": 5.1, "band_gap_eV": 0.0, "states_at_fermi_level_per_eV_per_atom": 0.61, "unenhanced_sommerfeld_coefficient_mJ_per_K2_per_mol_of_atoms": 1.43, "density_g_per_cm3": 11.42, "volume_Å3_per_atom": 15.02, "magnetic_order": "none", "formation_energy_with_spin_orbit_eV_per_atom": -0.607, "band_gap_with_spin_orbit_eV": 0.0, "states_at_fermi_level_with_spin_orbit_per_eV_per_atom": 0.59, "dimensions_of_bonding": 3, "is_polar": false, "nearest_neighbours_Å": {"Hf–Ni": 2.69, "Hf–Pd": 2.69, "Ni–Ga": 2.69}, "neighbours": {"Hf": "4 Ni at 2.69 Å, 4 Pd at 2.69 Å and 6 Ga at 3.11 Å", "Ni": "4 Hf at 2.69 Å, 4 Ga at 2.69 Å and 6 Pd at 3.11 Å", "Pd": "4 Hf at 2.69 Å, 4 Ga at 2.69 Å and 6 Ni at 3.11 Å", "Ga": "4 Ni at 2.69 Å, 4 Pd at 2.69 Å and 6 Hf at 3.11 Å"}, "lowest_mixture_of_other_formulas": [{"formula": "HfNiGa", "space_group": "P-62m", "share_of_atoms": 0.375, "formation_energy_eV_per_atom": -0.672, "structure_is_from": "the Materials Project"}, {"formula": "HfPd3", "space_group": "P6_3/mmc", "share_of_atoms": 0.25, "formation_energy_eV_per_atom": -0.881, "structure_is_from": "the Materials Project"}, {"formula": "Ni2HfGa", "space_group": "P6_3/mmc", "share_of_atoms": 0.25, "formation_energy_eV_per_atom": -0.61, "structure_is_from": "Alexandria"}, {"formula": "PdGa", "space_group": "P2_13", "share_of_atoms": 0.125, "formation_energy_eV_per_atom": -0.656, "structure_is_from": "the Materials Project"}], "energy_above_that_mixture_meV_per_atom": 100}, "notes_on_the_results": {"notes": ["The formation energy is relative to hcp Hf, ferromagnetic fcc Ni, fcc Pd (ferromagnetic in r²SCAN, unlike the real metal; the moments lower that metal by about 10 meV per Pd atom) and α-Ga.", "The Ni₂HfGa in the mixture lies 56 meV per atom below a measured form, which is in space group Fm-3m (COD 1523077).", "No lower state came from starting with parallel or opposed spins."]}, "run_times": {"relaxation_and_ground_state": ["The learned potential PET-OMat, first guess at the structure, which DFT may not use (4 atoms): 9 s on 4 vCPUs (AMD EPYC).", "r²SCAN single point, 7 runs: from 10 s (4 atoms, 5×5×5 k-mesh, spin-polarised) to 36 s (8 atoms, 256 k-points, spin-polarised, light settings) on 4 vCPUs (Intel Xeon), summing to 2.1 min.", "r²SCAN relaxation, 2 runs (4 atoms, 4 steps): 16 s (9×9×9 k-mesh) and 39 s (15×15×15 k-mesh) on 4 vCPUs (Intel Xeon).", "r²SCAN single point with band energies (4 atoms, 9×9×9 k-mesh, bands at 132 k-points): 22 s on 4 vCPUs (Intel Xeon).", "r²SCAN single point with density of states (4 atoms, 13×13×13 k-mesh): 26 s on 4 vCPUs (Intel Xeon).", "r²SCAN+SOC single point with density of states (4 atoms, 13×13×13 k-mesh): 16 s on 16 vCPUs (Intel Xeon).", "Together these used 20 vCPU-minutes."]}}